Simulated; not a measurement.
{"material": "amorphous Hf₅₃Zr₄₇ oxide", "nominal_atomic_percent": {"Hf": 17.67, "O": 66.67, "Zr": 15.67}, "how_its_cells_were_made": "The learned potential PET-MAD-S 1.6 cooled 6 melts of about 102 atoms (starting temperature 4100 to 4500 K) at 91 to 280 K/ps, with its pressure corrected to DFT's, to 45% of their starting temperature, and then to 300 K in a few ps. VASP, in r²SCAN+rVV10 without spin, then relaxed each glass's atoms and volume at 0 K. Springs kept the hot anions from pairing. So fast a quench leaves more disorder than a real glass has, and the composition may really crystallise or unmix.", "cell": "Number 2 of 6. One cell's values scatter about the glass's.", "atoms_in_the_cell": {"Hf": 18, "O": 68, "Zr": 16}, "structure": {"method": "A learned potential's quench, last relaxed in r²SCAN+rVV10 by our DFT code.", "cubic_cell_side_angstrom": 10.791, "positions_angstrom": {"Hf": [[1.47, 0.72, 9.49], [1.54, 3.14, 2.63], [2.88, 8.01, 5.22], [10.54, 10.34, 5.27], [9.67, 6.12, 3.23], [3.8, 10.57, 0.56], [3.95, 3.26, 0.14], [7.2, 5.87, 1.06], [9.34, 8.4, 0.28], [9.39, 0.7, 8.67], [6.41, 1.89, 2.25], [9.28, 3.53, 0.48], [4.63, 7.45, 1.67], [5.62, 9.82, 5.31], [1.18, 5.25, 5.13], [4.92, 1.32, 7.63], [4.04, 9.08, 8.47], [7.36, 4.55, 6.01]], "O": [[3.08, 4.64, 9.75], [2.78, 1.58, 0.17], [2.35, 8.55, 7.2], [9.26, 0.67, 6.57], [6.69, 0.2, 3.75], [8.32, 1.97, 1.61], [8.54, 3.25, 5.1], [4.41, 10.21, 6.95], [7.34, 8.69, 5.2], [5.41, 4.97, 5.3], [0.28, 7.9, 10.19], [5.7, 4.95, 8.29], [1.54, 6.24, 8.71], [6.0, 8.49, 3.06], [3.87, 1.44, 5.57], [5.5, 3.42, 1.36], [3.46, 2.13, 3.01], [9.03, 2.61, 9.49], [2.65, 7.31, 1.06], [8.7, 9.69, 9.53], [10.27, 8.82, 6.5], [8.04, 9.97, 1.18], [4.33, 7.09, 8.54], [6.14, 2.62, 4.12], [9.87, 6.79, 7.86], [2.76, 6.09, 6.11], [0.12, 6.77, 1.66], [5.1, 2.63, 9.36], [7.26, 1.03, 8.97], [3.84, 7.14, 3.58], [0.05, 2.69, 1.35], [0.33, 4.59, 3.35], [8.33, 7.42, 1.95], [1.34, 7.0, 4.09], [10.06, 5.85, 5.38], [3.85, 9.74, 4.4], [8.47, 4.38, 7.73], [10.54, 9.46, 1.77], [1.23, 0.87, 5.6], [5.59, 0.66, 0.97], [5.05, 8.99, 0.41], [0.32, 10.24, 8.41], [4.85, 0.05, 9.36], [7.26, 6.57, 6.92], [6.19, 8.8, 8.73], [0.44, 2.02, 8.29], [8.72, 4.81, 1.98], [5.51, 6.43, 0.07], [10.52, 0.64, 10.61], [2.2, 3.51, 4.69], [2.71, 9.94, 2.08], [6.48, 2.82, 6.86], [8.0, 7.06, 10.25], [10.6, 4.83, 10.3], [7.81, 6.04, 4.45], [7.5, 4.39, 10.49], [6.48, 0.45, 6.42], [4.87, 7.92, 5.86], [1.37, 9.45, 4.31], [3.7, 3.48, 6.91], [9.56, 8.16, 4.04], [2.89, 1.3, 8.13], [0.9, 1.13, 3.01], [0.88, 4.22, 6.92], [9.21, 0.16, 3.87], [5.83, 5.97, 2.52], [2.43, 4.32, 1.3], [2.59, 9.77, 9.84]], "Zr": [[8.87, 7.41, 5.99], [6.71, 10.2, 10.15], [1.3, 8.3, 2.43], [5.85, 6.81, 4.44], [7.93, 9.19, 3.13], [7.77, 1.44, 5.24], [1.86, 2.37, 6.78], [1.54, 5.95, 10.77], [2.64, 0.45, 4.01], [10.33, 4.91, 8.27], [10.08, 0.72, 1.8], [4.34, 3.24, 4.82], [7.04, 3.22, 8.89], [6.41, 6.77, 8.87], [3.6, 5.33, 7.91], [0.61, 8.21, 8.21]]}}, "density": {"method": "The volume that VASP's r²SCAN+rVV10 gave after the learned potential's quench.", "known_error": "It was 4% from the measured density (root mean square) in 45 oxide glasses and dense films.", "g_per_cm3": 7.61}, "thermal_conductivity": {"method": "Calculated by the harmonic theory of Allen and Feldman, in r²SCAN+rVV10 without spin, by our plane-wave PAW DFT code. That relaxed the cell's atoms again at its volume, to 0.003 eV/Å, and found its force constants by perturbation theory, at 500 eV and Γ. They were interpolated to 4×4×4 wavevectors, with the long-ranged forces of the Born charges. A mode's diffusivity sums its couplings to the others by the heat flux, and we gave that sum's delta function a Gaussian's standard deviation of 1.1 meV, which is four spacings of the lower half of the modes. The modes have Bose–Einstein statistics, and the structure is frozen at every temperature. Anharmonicity, the long free paths of sound waves, any electrons' heat and a film's interfaces are left out.", "known_error": "It usually reads low, and it failed its check on films. For about 55 bulk oxide glasses at room temperature, it gave a median 0.8 of the measured value, and 0.65 to 1.1 for eight in ten. About a quarter of those were measured as diffusivities, which we multiplied by our own heat capacities. For 19 oxide and nitride films the median was 0.8 too, but that range was 0.5 to 1.6, and it predicted the changes between one laboratory's films no better than assuming none. In–Zn and In–Ga–Zn oxides read 0.45 to 0.75, and no oxide of Hf or Zr could be checked. Other temperatures are nearly unchecked, and the cold values can be much lower still, as Si₃N₄'s was at 100 K.", "at_300_k_w_per_m_k": 0.89, "along_x_y_and_z_at_300_k_w_per_m_k": [0.918, 0.907, 0.844], "by_temperature_w_per_m_k": {"100 K": 0.422, "150 K": 0.597, "200 K": 0.728, "250 K": 0.823, "300 K": 0.89, "400 K": 0.973, "500 K": 1.02, "600 K": 1.05}}, "dielectric_response": {"method": "Perturbation theory in r²SCAN+rVV10 by our DFT code, on a shifted 2×2×2 mesh, with the ions' part from the harmonic modes at Γ. One soft mode can dominate that part in a cell.", "known_error": "These weren't themselves checked against measurements. In 356 oxide cells both constants were a median 2% above those of a method in VASP, whose static constant erred by about 25% against measured oxides. That one was 1.6 to 1.8 times too high for five of nine films with much La or Zr, and only 0.4 to 0.6 of the four highest measured constants, those of Nb₂O₅, SrTa₂O₆, LaLuO₃ and a bismuth borate.", "electronic_dielectric_constant": 4.57, "static_dielectric_constant": 21.8, "mean_born_charges_e": {"Hf": 5.03, "O": -2.54, "Zr": 5.15}}, "notes_on_the_results": {"remarks": ["1 of the 6 melts showed Bragg peaks at first, and ended amorphous only when cooled again, faster."]}, "run_times": ["r²SCAN+rVV10 relaxation, perturbation theory with a field and Allen–Feldman sums in our DFT code (102 atoms): 739 s on 16 vCPUs (AMD EPYC)."]}